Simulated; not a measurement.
{"step": "OOH* → O2* + H*", "face": "Ir(111)", "about": "Part of a network of reactions for the thermal atomic layer deposition of Ir on itself. The slab was cut from the crystal at rev-vdW-DF2's lattice (a = 3.859 Å), and is 11.1 Å thick, with its lowest 67% of atoms held. In rev-vdW-DF2's tests of this slab with Cl, CO and an adatom, a finer k-mesh than the energies' moved an energy of adsorption by up to 0.02 eV (1.0%), a wider cell (where the site was the same) by 0.05 eV (2.3%), and more held layers by 0.06 eV (2.9%), where the percentages are of those energies' mean size.", "method": "Plane-wave PAW DFT in our DFT code. rev-vdW-DF2 made the structures and vibrations, from starts that learned potentials proposed, and r²SCAN+rVV10, optB88-vdW and RPBE are single points on those structures. optB88-vdW is close kin to rev-vdW-DF2, so their agreement shows little, and RPBE has no dispersion, so it binds large fragments too weakly. A star marks what is adsorbed. Each fragment is alone in its cell on a clean face, where a film that grows is crowded and rough. Energies are electronic, with no zero-point energy unless they say so. The slab is Ir96, with its lowest 64 atoms held, in a cell of 1.03 nm² by 27.5 Å, with a dipole correction. Its k-mesh is 2×2 shifted for structures and 3×3 shifted for energies, which are extrapolated from a Gaussian smearing of 0.2 eV. Each energy had a search for lower electronic states. rev-vdW-DF2's also tested for a magnet, and the other methods have spin only where it found one. Reactants and products are each at their lowest found, and apart, from runs that aren't among those timed here. For a metal complex that any cycle doses, a whole silane, H2, O2, O3 and N2O, that is only among the forms in which it lands from the gas.", "search": "The learned potential PET-MAD began 36 scans and 80 guesses with the bonds half made, and refined the lowest.", "known_errors": ["Against 9 binding energies of H, O and small molecules on Ru, Rh and Ir, derived from measurements, the mean absolute error was 0.33 eV (29% of the mean size) in rev-vdW-DF2, 0.49 (43%) in r²SCAN+rVV10, 0.33 (29%) in optB88-vdW and 0.29 (25%) in RPBE. In rev-vdW-DF2, all of them were too strong. RPBE's error is mostly that of NH₃ and two alkanes, which it binds too weakly or not at all. In rev-vdW-DF2, 7 differences between them of over 0.2 eV (0.61 on average) were 25% off, and 100% had the right sign. So rev-vdW-DF2 missed our pass mark (0.2 eV and 25%, with differences under 50% off and 85% right in sign). Trends between faces are barely tested. No measured case had a halogen, a precursor or a large ligand, or was on Mo or a compound.", "A random 162 steps were searched again on PET-MAD alone, about three times as hard and from another seed. In rev-vdW-DF2 its top was over 0.1 eV lower (about 14% of a typical barrier) in 24, and that much higher in 11. Only 10 of the lower ones were converged saddles that lead to the products, and those were at most 0.5 eV lower.", "As a test of the program alone, VASP made r²SCAN+rVV10 single points on the same structures for 1099 steps of smaller fragments without spin. Its barriers differed from our DFT code's by a mean 0.004 eV (0.6% of their mean size), and by at most 0.03."], "outcome": "Its barrier is unknown, which doesn't show that the step is slow. The search with the potential found no path from these reactants to these products.", "reaction_energy_eV": {"rev-vdW-DF2": -0.48, "r²SCAN+rVV10": -0.55, "optB88-vdW": -0.44, "RPBE": -0.32, "range": "0.23 eV, 51% of their mean size (0.11 eV without RPBE)", "signs": "agree"}, "run_times": ["a search for a fragment's poses with the learned potential PET-MAD (99 atoms): 360 s on 16 vCPUs (AMD EPYC).", "a search for a step's saddles with the learned potential PET-MAD (99 atoms): 3,957 s on 16 vCPUs (AMD EPYC)."]}